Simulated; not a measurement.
{"formula": "SrFe2C2", "space_group": "I4/mmm", "property": "altermagnetism and spin splitting", "method": {"name": "r²SCAN", "program": "dft", "known_error": "Its classing of a given order agreed with a second analysis for all 137 antiferromagnets in our tests, so it is as sure as the calculated order and structure."}, "notes": ["In the calculated order, spins are opposed in all of the Fe–Fe pairs at 2.49 Å and in none at 3.53 Å. The real crystal's pattern can be another.", "The remaining notes are on the crystal's structure and ground state.", "r²SCAN puts the magnetic metals Cr, Fe and Co too low in energy beside many of their compounds, so one that has been made can seem unstable, most of all where that element is among its competing phases.", "r²SCAN can give a metal moments that are too large, or that the real one lacks, and can choose the wrong order."], "values": {"is_altermagnet": false, "largest_spin_moment_within_a_sphere_μB": 1.32}, "structure": {"cell": {"a": 3.527, "c": 10.436}, "sites": [["Sr", "2a", 0, 0, 0], ["Fe", "4d", 0, 0.5, 0.25], ["C", "4e", 0, 0, 0.323]], "relaxed_in": "r²SCAN", "starting_structure": "a calculated one, made by putting other elements into a structure from the Materials Project or the Crystallography Open Database and relaxing it with the learned potential PET-OMat"}, "ground_state": {"method": "r²SCAN", "program": "dft", "energy_above_hull_meV_per_atom": 142, "magnetic_order": "antiferromagnetic"}, "notes_on_the_results": {"notes": ["It isn't an altermagnet, since an inversion takes one spin's atoms to the other's, which makes the two spins' bands the same at every k-point. None of the orders that were searched is one."]}}